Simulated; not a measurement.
{"property": "formation energy and charge levels of a defect in a 2D semiconductor or insulator", "host": "monolayer MoSe₂ (2H)", "formula": "MoSe2", "defect": "N on a site of Se beside a vacancy on a site of Se across the layer", "symbol": "N_Se–v_Se(across)", "series": ["Atoms on a site of Se, beside a vacancy on a site of Se across the layer, in monolayer MoSe₂, with what is put in changing", "Monolayers with N on the site of an anion beside a vacancy on the site of an anion across the layer, with the host changing"], "method": "Plane-wave PAW DFT in our DFT code, on a free-standing monolayer that repeats only in its plane, with no symmetry and no vibrations. r²SCAN+rVV10 made 74 rough relaxations in a cell of 48 sites at one k-point, from different sites, remade bonds, random moves and net spins, and from the lowest neutral shapes among 120 relaxations in the learned potential PET-MAD and in another. r²SCAN+rVV10 relaxed the lowest few at each charge in the main cell of 108 sites at Γ, and HSE06, which has no dispersion here, relaxed the lowest few of those, and each charge's shape at the next. r²SCAN+rVV10 also tried HSE06's lowest. rev-vdW-DF2 relaxed only r²SCAN+rVV10's lowest, or failing that HSE06's. Each of these three functionals has its own lattice, which is held. Forces were brought under 0.025 eV/Å. The charges from −2 to +2 were tried. The screened hybrid is a single point on HSE06's structure. It is r²SCAN with a share of exact exchange that follows the sheet's calculated screening, from 6% at short range to 100% at long range. Spin–orbit coupling is only in the values that name it, which are single points with any moment along the normal. Each listed charge's lowest state in the main cell was tested by our DFT code's search for lower electronic states. A charged cell is corrected to a lone defect by our own form of the dielectric-slab correction (after Komsa and others, Phys. Rev. X 4, 031044), with r²SCAN+rVV10's static polarisabilities and the far atoms' potentials.", "lab_check_and_known_error": "This kind missed its lab check for levels, sites and ionisation energies, and passed it for the type of doping. The levels were measured by tunnelling in Mo and W dichalcogenides on substrates, while these sheets are free, and are themselves uncertain by 0.1 to 0.35 eV. With spin–orbit shifts added, HSE06's one-electron levels missed 21 measured depths by 0.30 eV on average (14% of the gap, against a mark of 10%), mostly by being shallower, and ordered 87% of clearly different pairs rightly. Its charge transition levels missed 12 by 0.29 eV (15%), the screened hybrid's by 0.27 (14%), and both ordered only 55% rightly. HSE06 had the measured type of doping in 24 of 26 cases, and the site, shape or spin in 10 of 14, some of them measured on thicker crystals, and two hosts' ionisation energies missed by 3% on average. Before doubtful measurements were set aside those were 25 of 29, 10 of 15 and, for three hosts, 6%. No formation energy was checked against a measurement. In r²SCAN+rVV10, and mostly in Mo and W dichalcogenides, a cell about twice as large moved formation energies and levels by 0.02 eV on average (under 1% of the mean energy or gap), though a shallow carrier's can move by 0.2. In that functional VASP repeated 49 formation energies to 0.02 eV on average (0.7% of their mean size), and 99 levels to under 0.01 eV (0.3% of the gap). In 59 cases from across this kind, a search with three times the starts found an HSE06 state that was over 0.1 eV lower (4% of a typical gap) at 10 of 195 charges, by up to 0.85 eV, though at none in a Mo or W dichalcogenide.", "definitions": "A defect counts as named while its guests stay near their sites and no other atom leaves its own by most of a bond. Other defects of the same atoms, such as swaps, weren't searched in full. Charge transition levels are thermodynamic, between the lowest shapes and spins found at each charge, and include the weakly screened energy of charging a sheet in vacuum. Of the band gaps, only the screened hybrid's and G₀W₀'s have that energy too, so a level just beyond another method's edge (a negative depth) can be inside a free sheet's gap. The screened hybrid's depths can be a few tenths of an eV too large, as its gap is mostly wider than G₀W₀'s and lacks spin–orbit coupling. A substrate or a dielectric would narrow the gap, and make donors and acceptors shallower. A carrier spreads over the cell if its mean weight on the outer half of the atoms is over 60% of that on all. A charge that is only such a carrier isn't counted, and a method that doesn't hold a charge has no value for its levels. A defect that is positive at mid-gap acts as a donor, and one that is negative as an acceptor, while a neutral one may still be a deep trap. There two charges are given where a level lies within 0.1 eV, and a neutral defect's spread carrier counts as given up. The screening length is 2π times the in-plane polarisability. One-electron levels are Kohn–Sham eigenvalues above that method's valence band, aligned by the far atoms with no charge correction. They're among the ten bands on either side of the last filled one, less those that spread over the cell. Without spin or spin–orbit coupling each holds two electrons. HSE06's solid reservoirs have r²SCAN+rVV10's cells, which are scaled to its own minimum unless they hold layers, chains or molecules. In a limit that is rich in one of the host's elements, the monolayer sets the other's, and no further compound is considered. A method in which the monolayer is unstable against its elements has no such limits. Heights count from the bent sheet, and nearest atoms are in Å from the defect's middle, with z along the normal. Moments are Hirshfeld's. A small v is a vacancy.", "notes": ["At the charge +2, r²SCAN+rVV10 didn't hold a further hole at the defect.", "In HSE06 the level to the charge -2 lies well inside the conduction band, and isn't listed."], "host_values": {"lattice_constants_Å": {"HSE06": [3.281], "r²SCAN+rVV10": [3.304], "rev-vdW-DF2": [3.304]}, "bonds_in_HSE06_Å": {"Mo–Se": [2.51]}, "band_gap_eV": {"HSE06": 1.98, "screened hybrid": 2.44, "r²SCAN+rVV10": 1.57, "rev-vdW-DF2": 1.49, "r²SCAN+rVV10 with spin–orbit coupling": 1.46, "G₀W₀ from r²SCAN, on HSE06's structure": 2.18}, "valence_band_from_the_vacuum_eV": {"HSE06": -5.72, "screened hybrid": -5.99, "r²SCAN+rVV10": -5.58, "rev-vdW-DF2": -5.53, "r²SCAN+rVV10 with spin–orbit coupling": -5.48}, "static_screening_length_in_r²SCAN+rVV10_Å": 49.5, "carriers_trapped_by_the_perfect_sheet": {"about": "In the same cells and methods, the sheet with no defect was searched for a pair of holes or of electrons that traps itself, from joined atoms and broken bonds, and in HSE06 for a single carrier, from a few distortions. A positive depth means that they are lower trapped than in the band, and a negative one that the state is metastable. No barrier to trapping was calculated, and none of this was checked against a measurement.", "states": [{"carriers": "an electron", "structure_in_HSE06": "No bond is made or broken. The largest moment is 0.53 μB, on Mo.", "transition": "(0/-1)", "below_the_conduction_band_eV": {"HSE06": -0.29, "screened hybrid": -0.07}}]}, "formation_energy_eV_per_formula_unit": {"HSE06": -2.31, "r²SCAN+rVV10": -2.05, "rev-vdW-DF2": -1.85}}, "formation_energy_when_neutral_eV": {"from N₂ gas and solid Se (P3_121)": {"HSE06": 3.55, "r²SCAN+rVV10": 3.25, "rev-vdW-DF2": 3.11}, "on the two limits": "They are lower bounds, since a guest's own compounds with the host's elements may form first, which can raise them by several eV.", "Mo-rich, with N from N₂ gas": {"HSE06": 1.24, "r²SCAN+rVV10": 1.2, "rev-vdW-DF2": 1.26}, "Se-rich, with N from N₂ gas": {"HSE06": 3.55, "r²SCAN+rVV10": 3.25, "rev-vdW-DF2": 3.11}}, "energy_to_part_it_into_its_two_neutral_defects_eV": {"HSE06": 1.2, "r²SCAN+rVV10": 1.08, "rev-vdW-DF2": 0.88}, "charge_with_the_Fermi_level_at_mid_gap": {"HSE06": "0", "screened hybrid": "0", "r²SCAN+rVV10": "0", "rev-vdW-DF2": "0"}, "charges_stable_within_the_gap": {"HSE06": [1, 0, -1], "screened hybrid": [1, 0, -1]}, "charge_transition_levels": [{"transition": "(+1/0)", "from_the_vacuum_eV": {"HSE06": -5.15, "screened hybrid": -5.15, "r²SCAN+rVV10": -5.16, "rev-vdW-DF2": -5.11, "r²SCAN+rVV10 with spin–orbit coupling": -5.15}, "above_the_valence_band_eV": {"HSE06": 0.57, "screened hybrid": 0.84, "r²SCAN+rVV10": 0.42, "rev-vdW-DF2": 0.42, "r²SCAN+rVV10 with spin–orbit coupling": 0.33}, "below_the_conduction_band_eV": {"HSE06": 1.4, "screened hybrid": 1.6, "r²SCAN+rVV10": 1.15, "rev-vdW-DF2": 1.07, "r²SCAN+rVV10 with spin–orbit coupling": 1.13}}, {"transition": "(0/-1)", "from_the_vacuum_eV": {"HSE06": -4.37, "screened hybrid": -4.35, "r²SCAN+rVV10": -4.35, "rev-vdW-DF2": -4.25, "r²SCAN+rVV10 with spin–orbit coupling": -4.34}, "above_the_valence_band_eV": {"HSE06": 1.35, "screened hybrid": 1.64, "r²SCAN+rVV10": 1.23, "rev-vdW-DF2": 1.29, "r²SCAN+rVV10 with spin–orbit coupling": 1.14}, "below_the_conduction_band_eV": {"HSE06": 0.62, "screened hybrid": 0.8, "r²SCAN+rVV10": 0.34, "rev-vdW-DF2": 0.21, "r²SCAN+rVV10 with spin–orbit coupling": 0.32}}], "agreement_of_the_methods": "HSE06, r²SCAN+rVV10 and rev-vdW-DF2 agree on the sign of the formation energy from the elements, and span 0.44 eV, or 12% of the largest. HSE06, screened hybrid, r²SCAN+rVV10 and rev-vdW-DF2 agree on its charge at mid-gap. From the vacuum, the 4 functionals' (+1/0) levels span 0.05 eV, or 3% of HSE06's gap. From the vacuum, the 4 functionals' (0/-1) levels span 0.12 eV, or 6% of HSE06's gap.", "states": [{"charge": 1, "method": "HSE06", "net_spin_μB": 0, "structure": "One N lies 1.18 Å inwards from a site of Se, with 3 Mo at 1.92 Å. A site of Se is empty, and around it Mo–Mo is 3.22 Å, against 3.28 Å in the perfect sheet. The two sites are 3.30 Å apart, one above the other.", "Bader_charges_e": ["N -1.36"], "one_electron_levels_in_the_gap_eV": {"HSE06": ["1.32 (×2): empty, 68% on Mo, 29% on Se"], "r²SCAN+rVV10 with spin–orbit coupling": ["0.78 (×4): empty"]}, "charge_correction_eV": 0.72, "nearest_atoms": ["N 0.00 0.00 0.46", "Mo 0.00 -1.86 -0.02", "Mo -1.61 0.93 -0.02", "Mo 1.61 0.93 -0.02", "Se -1.64 2.78 1.65", "Se 1.64 2.78 1.65", "Se -3.22 0.03 1.65", "Se 3.23 0.03 1.65", "Se -1.59 -2.81 1.65", "Se 1.58 -2.81 1.65", "Se 1.63 2.80 -1.66", "Se -1.63 2.80 -1.66", "Se -3.24 0.01 -1.67", "Se -1.61 -2.81 -1.67", "Se 1.61 -2.81 -1.66", "Se 3.24 0.01 -1.66", "Mo 3.23 -1.87 0.00", "Mo -3.23 -1.87 0.00", "Mo 0.00 3.73 0.00"]}, {"charge": 0, "method": "HSE06", "net_spin_μB": 1, "structure": "One N lies 1.13 Å inwards and 0.05 Å sideways from a site of Se, with 3 Mo at 1.93 Å. A site of Se is empty, and around it Mo–Mo is 3.17 (×2) and 3.30 Å, against 3.28 Å in the perfect sheet. The two sites are 3.30 Å apart, one above the other.", "largest_moments_μB": ["Mo 0.58", "Mo 0.56", "Mo -0.16"], "Bader_charges_e": ["N -1.34"], "one_electron_levels_in_the_gap_eV": {"HSE06": ["0.49: up, filled, 64% on Mo, 33% on Se", "1.48: up, empty, 70% on Mo, 27% on Se", "1.67: down, empty, 69% on Mo, 27% on Se", "1.91: down, empty, 69% on Mo, 29% on Se"], "r²SCAN+rVV10 with spin–orbit coupling": ["0.54: filled", "0.96: empty", "1.11: empty", "1.35: empty"]}, "nearest_atoms": ["N 0.00 0.04 0.52", "Mo 1.65 0.90 0.03", "Mo -1.65 0.90 0.03", "Mo 0.00 -1.81 -0.02", "Se 1.58 -2.81 1.64", "Se -1.58 -2.81 1.64", "Se -1.61 -2.81 -1.66", "Se 1.61 -2.81 -1.66", "Se 1.64 2.76 -1.64", "Se -1.63 2.76 -1.64", "Se 1.63 2.79 1.67", "Se -1.62 2.79 1.68", "Se 3.25 -0.01 -1.66", "Se -3.25 -0.01 -1.66", "Se 3.26 -0.01 1.68", "Se -3.26 -0.01 1.68", "Mo 0.00 3.73 0.01", "Mo -3.25 -1.89 0.00", "Mo 3.25 -1.89 0.01"]}, {"charge": -1, "method": "HSE06", "net_spin_μB": 2, "structure": "One N lies 1.15 Å inwards from a site of Se, with 3 Mo at 1.94 Å. A site of Se is empty, and around it Mo–Mo is 3.25 Å, against 3.28 Å in the perfect sheet. The two sites are 3.30 Å apart, one above the other.", "largest_moments_μB": ["Mo 0.77", "Mo 0.77", "Mo 0.76", "Mo -0.16", "Mo -0.16", "Mo -0.16", "N -0.06"], "Bader_charges_e": ["N -1.33"], "one_electron_levels_in_the_gap_eV": {"HSE06": ["0.65 (×2): up, filled, 64% on Mo, 31% on Se", "0.17 (×2): down, filled, 69% on Mo, 27% on Se"], "r²SCAN+rVV10 with spin–orbit coupling": ["0.08: filled", "0.14: filled", "0.72 (×2): filled"]}, "charge_correction_eV": 0.72, "nearest_atoms": ["N 0.00 0.00 0.52", "Mo 0.00 -1.87 0.03", "Mo -1.62 0.94 0.03", "Mo 1.62 0.94 0.03", "Se -1.62 2.79 -1.65", "Se 1.60 -2.80 -1.65", "Se 3.23 0.01 -1.65", "Se 1.62 2.79 -1.65", "Se -3.23 0.01 -1.65", "Se -1.60 -2.80 -1.65", "Se -1.62 2.82 1.68", "Se 1.63 -2.81 1.68", "Se 3.25 0.00 1.68", "Se 1.62 2.82 1.68", "Se -3.25 0.00 1.68", "Se -1.63 -2.81 1.68", "Mo 3.26 -1.88 0.00", "Mo 0.00 3.77 0.00", "Mo -3.26 -1.88 0.00"], "next_states_found": [{"higher_by_eV": {"HSE06": 0.21}, "net_spin_μB": 0, "structure": "One N lies 1.12 Å inwards from a site of Se, with 3 Mo at 1.92 (×2) and 1.98 Å. A site of Se is empty, and around it Mo–Mo is 3.24 Å, against 3.28 Å in the perfect sheet. The two sites are 3.30 Å apart, one above the other. Its moments are opposed (a broken-symmetry state), so this isn't a true gap between multiplets."}]}], "run_times": ["r²SCAN+rVV10 single point in our DFT code (48 atoms): 16 s on 4 vCPUs (AMD EPYC).", "r²SCAN+rVV10 rough relaxations of the search, up to eight in turn, in our DFT code, 21 runs (47 atoms): 58 to 3,030 s each on 4 vCPUs (AMD EPYC, Intel Xeon).", "relaxations with a learned potential, and not DFT (47 atoms): 13 s on one shared H100.", "relaxations with the learned potential PET-MAD, and not DFT (47 atoms): 137 s on 16 vCPUs (AMD EPYC).", "r²SCAN+rVV10 single point in our DFT code, 6 runs (107 to 108 atoms): 47 to 259 s each on 16 vCPUs (AMD EPYC, Intel Xeon).", "r²SCAN+rVV10 relaxation in our DFT code, 10 runs (107 atoms): 99 to 754 s each on 16 vCPUs (AMD EPYC, Intel Xeon).", "HSE06 single point in our DFT code (108 atoms): 20 s on one H200.", "HSE06 relaxation in our DFT code, 7 runs (107 atoms): 14 to 42 s each on one H100.", "HSE06 search for a lower electronic state in our DFT code, 4 runs (107 atoms): 60 to 85 s each on one H100.", "r²SCAN+rVV10 search for a lower electronic state in our DFT code, 4 runs (107 atoms): 338 to 1,536 s each on 16 vCPUs (AMD EPYC, Intel Xeon).", "screened hybrid single point in our DFT code (108 atoms): 43 s on one H200.", "screened hybrid single point with a search for a lower electronic state in our DFT code, 4 runs (107 atoms): 70 to 157 s each on one H100.", "rev-vdW-DF2 single point in our DFT code (108 atoms): 37 s on 16 vCPUs (AMD EPYC).", "rev-vdW-DF2 relaxation with a search for a lower electronic state in our DFT code, 4 runs (107 atoms): 67 to 1,795 s each on 16 vCPUs (AMD EPYC, Intel Xeon).", "r²SCAN+rVV10 spin–orbit single point in our DFT code (108 atoms): 20 s on one H200.", "r²SCAN+rVV10 spin–orbit single point with a search for a lower electronic state in our DFT code, 4 runs (107 atoms): 24 to 59 s each on one H100."]}